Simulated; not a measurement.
{"formula": "LaAlO3", "space_group": "R-3c", "property": "a dopant's or impurity's charge states, levels and formation energy", "of": {"defect": "Sn on Al's site"}, "series": ["Guests on Al's site in LaAlO3 (R-3c)", "Sn on Al's site in different crystals"], "results": {"r²SCAN": {"method": {"name": "r²SCAN supercell at one k-point, searched from several starting structures in PBEsol, with more supplied afterwards, corrected for its size, and set against HSE06's band edges, with the energies of the states that are stable or nearly so from a larger supercell of 200 atoms", "program": "VASP 6.6.1 for the supercells and the alignment of the band edges, and our DFT code for the host's permittivities, gap in HSE06 and competing phases, with our own scripts for the search, the relaxations and the size correction", "known_error": "As it's run here, 16 levels of single donors were 0.12 eV from measured ones on average, or 39% of their mean depth. It gave no value for 4 more, which may be the harder ones. The tests of the method as it's run here weren't blind: the calculation, and our rules for which values count, were refined after results on those cases had been seen, though nothing was fitted to them. With earlier builds and no larger supercell, a blind test missed our pass mark on 20 donors, whose depths were 0.15 eV from measured ones on average (75% of the mean depth). Formation energies were checked only for 8 interstitial 3d metals in Si, and were 0.43 eV (16%) from measured ones on average, and mostly too low.", "formation_energies": "They are VASP's, all lowered by 0.17 eV, which is our DFT code's difference from it on single points at a charge of +1, each with its own elements. That is because VASP's PAW files here are lighter."}, "values": {"host_band_gap_in_HSE06_eV": 5.32, "stable_charges": [1, -1], "further_charges_may_be_stable": true, "transition_levels": [{"charges": "+1/-1", "above_valence_band_eV": 5.27, "below_conduction_band_eV": 0.04}], "formation_energy_with_fermi_level_at_valence_band_top_eV": {"+1": -1.85, "-1": 8.7}, "formation_energy_with_fermi_level_in_mid_gap_eV": 0.81, "growth_for_these_energies": {"favours_the_defect": "most", "chemical_potentials_from_elements_at_0_K_eV": {"Sn": 0.0, "Al": -4.17}, "in_equilibrium_with": ["elemental Sn", "solid La₂Sn₂O₇ from the Materials Project", "solid La₂O₃ from the Materials Project"]}}, "bader_charges": {"method": "Bader's partition of r²SCAN's density in our DFT code, on VASP's structures and spins, in units of e. They are usually much smaller than formal charges.", "by_the_cell's_charge": {"+1": {"guest": 2.62, "atom_that_it_replaces": 2.6, "nearest_neighbours": [{"element": "O", "count": 6, "mean_charge": -1.48, "in_the_perfect_crystal": -1.58}]}, "−1": {"guest": 1.69, "atom_that_it_replaces": 2.6, "nearest_neighbours": [{"element": "O", "count": 6, "mean_charge": -1.48, "in_the_perfect_crystal": -1.58}]}}}, "second_code": {"method": "Our DFT code repeated the stable states in r²SCAN as single points on VASP's structures and spins, with its own PAW files and its own energies of the elements. It then searched each for a lower electronic state, with the spin free and the atoms held. The structures, the band edges, any change in a larger supercell and any hydrogen-like estimate are taken from the first calculation, so those aren't checked.", "levels_above_valence_band": {"(+1/−1)": {"VASP_eV": 5.27, "dft_eV": 5.28, "difference_as_percent_of_the_gap": 0.2}}, "formation_energy_from_the_elements_in_mid_gap": {"VASP_eV": 5.14, "dft_eV": 4.98, "difference_as_percent": -3.2}, "search_by_charge": {"+1": "It found no state more than 0.05 eV lower.", "−1": "It found no state more than 0.05 eV lower."}}}, "HSE06": {"method": {"name": "HSE06 supercell at one k-point, with the atoms relaxed from where r²SCAN left them after a search in PBEsol, and from the structures that were supplied afterwards, and corrected for its size, with r²SCAN's changes of energy in a larger supercell of 200 atoms", "program": "Our DFT code, after the semilocal runs in VASP 6.6.1, with our own scripts for the search, the relaxations and the size correction", "known_error": "As it's run here, 19 levels of single donors were 0.10 eV from measured ones on average, or 32% of their mean depth. It gave no value for 1 more, which may be the harder ones. The tests of the method as it's run here weren't blind: the calculation, and our rules for which values count, were refined after results on those cases had been seen, though nothing was fitted to them. With an earlier build of VASP, no larger supercell and the atoms held, a blind test missed our pass mark on 20 donors, whose depths were 0.13 eV from measured ones on average (59% of the mean depth)."}, "values": {"host_band_gap_eV": 5.48, "stable_charges": [1, -1], "transition_levels": [{"charges": "+1/-1", "above_valence_band_eV": 5.28, "below_conduction_band_eV": 0.2}]}}, "DD-RSH-CAM": {"method": {"name": "DD-RSH-CAM supercell at one k-point, with the atoms relaxed from where r²SCAN left them after a search in PBEsol, and from the structures that were supplied afterwards, and corrected for its size, with r²SCAN's changes of energy in a larger supercell of 200 atoms", "program": "Our DFT code, after the semilocal runs in VASP 6.6.1, with our own scripts for the search, the relaxations and the size correction", "known_error": "As it's run here, 20 levels of single donors were 0.15 eV from measured ones on average, or 50% of their mean depth, and mostly too deep. The tests of the method as it's run here weren't blind: the calculation, and our rules for which values count, were refined after results on those cases had been seen, though nothing was fitted to them. With an earlier build of VASP, no larger supercell and the atoms held, a blind test missed our pass mark on 17 donors, whose depths were 0.19 eV from measured ones on average (79% of the mean depth)."}, "values": {"host_band_gap_eV": 6.42, "stable_charges": [1, -1], "transition_levels": [{"charges": "+1/-1", "above_valence_band_eV": 6.09, "below_conduction_band_eV": 0.33}]}}}, "agreement": "The functionals r²SCAN, HSE06 and DD-RSH-CAM agree that this defect can turn positive (a donor level) or negative (an acceptor level), and that it is stable at a charge of +1 and −1. A level counts here however deep it is, and needn't dope the crystal. Further charges may be stable in r²SCAN. The one level that can be compared is (+1/−1): r²SCAN, HSE06 and DD-RSH-CAM put it 99%, 96% and 95% of the way up their gaps, and differ by 4% of the gap. These results aren't independent: they share the structures that were supplied, the hybrids otherwise start from r²SCAN's structures and spins, or from each other's, and try no other charge, and r²SCAN takes HSE06's band edges.", "formation_energy_from_the_elements_in_mid_gap": {"about": "The guest comes from its element at 0 K, and any atom that it replaces returns to its own, so no compound limits their chemical potentials. The Fermi level is in the middle of HSE06's gap, and each method has its own lowest charge there. The elements have r²SCAN's structures and magnetic orders in each method, but for weak moments and moves worth under 0.05 eV, and any change that r²SCAN found in a larger supercell is added in each, unless the notes on HSE06 say otherwise. Unless it's noted otherwise, the r²SCAN and rev-vdW-DF2 values are VASP's, shifted by our DFT code's difference from it on single points in r²SCAN. The HSE06 value comes from the same code and supercells as its levels, with no dispersion forces. The rev-vdW-DF2 value comes from single points in VASP on r²SCAN's structures and spins, at each charge within 0.5 eV of the lowest in r²SCAN. HSE06's and rev-vdW-DF2's formation energies haven't been checked against measurements.", "r²SCAN": {"program": "VASP, shifted towards our DFT code", "charge": 1, "energy_eV": 4.98}, "HSE06": {"program": "our DFT code", "charge": 1, "energy_eV": 5.02, "by_charge_with_fermi_level_at_valence_band_top_eV": {"+1": 2.28, "−1": 12.84}}, "rev-vdW-DF2": {"program": "VASP, shifted towards our DFT code", "charge": 1, "energy_eV": 5.18}, "agreement": {"on_the_sign": "they agree", "spread_eV": 0.2, "spread_as_percent_of_the_mean_size": 4}}, "explaining_quantities": {"about": "These are for the first supercell, and the charges that came out stable, except those whose energy is only an estimate. Each functional relaxes from the last one's structure, and stops once it's predicted to gain under 8 meV more (16 in r²SCAN, after its first step), so distances may be a few hundredths of an Å off its own minimum, or still the last one's. One k-point can split bonds that should be equal, by as much as 6% for a soft centre in a narrow gap, and so a splitting of that size doesn't show a real distortion. A guest's move off its site may be false too. Orbitals are Kohn–Sham ones at the supercell's one k-point, which misses the band edges, and count from that functional's own valence-band top with no correction for the cell's charge, so they aren't transition levels. The nearest atoms needn't all be bonded.", "host_band_edges_on_r²SCAN's_structure_with_the_mean_potentials_aligned": {"r²SCAN": {"valence_band_top_eV": 0.0, "conduction_band_bottom_eV": 4.39}, "HSE06": {"valence_band_top_eV": -0.78, "conduction_band_bottom_eV": 4.54}}, "host_static_permittivity_in_r²SCAN_principal_values": [26.1, 26.1, 29.2], "r²SCAN": {"moments_and_shares": "within VASP's atomic spheres", "nearest_atoms_of_the_replaced_atom_Å": {"O": [1.9, 1.9, 1.9, 1.9, 1.9, 1.9]}, "by_charge": {"+1": {"nearest_atoms_Å": {"O": [2.0, 2.0, 2.0, 2.0, 2.0, 2.0]}, "guest_off_its_site_Å": 0.0, "largest_move_of_a_host_atom_Å": 0.15, "the_cell's_moment_μB": 0, "highest_filled_orbital": {"eV": -0.11, "percent_on_the_guest": 0}, "lowest_empty_orbital": {"eV": 4.79, "percent_on_the_guest": 0}}, "-1": {"nearest_atoms_Å": {"O": [2.11, 2.11, 2.13, 2.13, 2.2, 2.2]}, "guest_off_its_site_Å": 0.3, "largest_move_of_a_host_atom_Å": 0.77, "the_cell's_moment_μB": 0, "highest_filled_orbital": {"eV": 3.53, "percent_on_the_guest": 28}, "lowest_empty_orbital": {"eV": 4.84, "percent_on_the_guest": 1}}}}, "HSE06": {"moments_and_shares": "Hirshfeld's and Voronoi's, in our DFT code", "nearest_atoms_of_the_replaced_atom_Å": {"O": [1.9, 1.9, 1.91, 1.91, 1.91, 1.91]}, "by_charge": {"+1": {"nearest_atoms_Å": {"O": [2.0, 2.0, 1.99, 2.0, 2.0, 2.0]}, "guest_off_its_site_Å": 0.0, "largest_move_of_a_host_atom_Å": 0.15, "the_cell's_moment_μB": 0, "highest_filled_orbital": {"eV": -0.11, "percent_on_the_guest": 0}, "lowest_empty_orbital": {"eV": 5.98, "percent_on_the_guest": 0}}, "-1": {"nearest_atoms_Å": {"O": [2.11, 2.11, 2.14, 2.15, 2.2, 2.2]}, "guest_off_its_site_Å": 0.3, "largest_move_of_a_host_atom_Å": 0.77, "the_cell's_moment_μB": 0, "highest_filled_orbital": {"eV": 3.85, "percent_on_the_guest": 29}, "lowest_empty_orbital": {"eV": 5.96, "percent_on_the_guest": 1}}}}, "DD-RSH-CAM": {"moments_and_shares": "Hirshfeld's and Voronoi's, in our DFT code", "nearest_atoms_of_the_replaced_atom_Å": {"O": [1.9, 1.9, 1.9, 1.9, 1.91, 1.91]}, "by_charge": {"+1": {"nearest_atoms_Å": {"O": [2.0, 2.0, 2.0, 2.0, 2.0, 2.0]}, "guest_off_its_site_Å": 0.0, "largest_move_of_a_host_atom_Å": 0.14, "the_cell's_moment_μB": 0, "highest_filled_orbital": {"eV": -0.12, "percent_on_the_guest": 0}, "lowest_empty_orbital": {"eV": 7.0, "percent_on_the_guest": 0}}, "-1": {"nearest_atoms_Å": {"O": [2.11, 2.11, 2.14, 2.14, 2.2, 2.2]}, "guest_off_its_site_Å": 0.29, "largest_move_of_a_host_atom_Å": 0.77, "the_cell's_moment_μB": 0, "highest_filled_orbital": {"eV": 4.26, "percent_on_the_guest": 30}, "lowest_empty_orbital": {"eV": 6.99, "percent_on_the_guest": 1}}}}}, "structure": {"host": {"relaxed_in": "r²SCAN", "relaxed_by": "our DFT code", "cell": {"a": 5.369, "c": 13.111}, "sites": [["La", "6a", 0, 0, 0.25], ["Al", "6b", 0, 0, 0], ["O", "18e", 0.47, 0, 0.25]], "starting_structure": "a measured one from the Crystallography Open Database"}, "defect_in_r²SCAN": {"supercell_vectors_Å": [[-5.369, 3.1, 8.74], [-5.369, -3.1, -8.74], [0.0, -6.199, 8.74]], "the_16_nearest_atoms_from_the_guest_by_charge_Å": {"+1": [["O", -1.27, 1.04, -1.14], ["O", 1.27, -1.05, 1.14], ["O", 1.53, 0.56, -1.16], ["O", -1.53, -0.56, 1.16], ["O", -0.29, -1.63, -1.13], ["O", 0.29, 1.63, 1.13], ["La", 0.0, 0.0, 3.34], ["La", 0.0, 0.0, -3.35], ["La", 2.77, 1.58, 1.11], ["La", -2.77, -1.58, -1.11], ["La", 0.01, 3.2, -1.12], ["La", -2.76, 1.61, 1.11], ["La", -0.01, -3.2, 1.11], ["La", 2.76, -1.61, -1.11], ["Al", -0.01, -3.13, -2.2], ["Al", 0.01, 3.13, 2.2]], "-1": [["O", 1.81, 0.66, -0.86], ["O", -1.43, -0.47, 1.47], ["O", 0.36, -2.04, -0.5], ["O", -1.24, 1.57, -0.74], ["O", 1.38, -0.73, 1.55], ["O", 0.36, 1.72, 1.33], ["La", 0.16, 0.11, -3.08], ["La", -2.57, -1.51, -0.83], ["La", 2.84, -1.56, -0.85], ["La", -2.59, 1.7, 1.32], ["La", 0.2, 3.29, -0.83], ["La", 0.13, -3.09, 1.46], ["La", 2.8, 1.6, 1.34], ["La", 0.14, 0.09, 3.5], ["Al", -2.59, 1.71, -1.93], ["Al", 0.18, -3.1, -1.93]]}}}, "notes": {"on all the methods": ["Charges from +1 to −1 were calculated, in a supercell of 80 atoms whose images lie 10.7 Å apart. There, at one mean-value k-point, away from Γ, VASP relaxed 13 defect structures with PBEsol, and then, with r²SCAN, the best at each charge that the defect held. A relaxation stops, often at its first step in the second functional, once it is predicted to gain under 4 meV more in the first or 8 meV in the second (16 after its first step), and that gain is counted. One that runs out of steps may have up to 50 meV left. The size correction (after Kumagai and Oba) uses a static permittivity of 26 to 29 by axis. Of the structures in PBEsol, 4 began from random distortions, at a charge of +1. Where PBEsol left other forms near the best there, the lowest few were relaxed in r²SCAN too. That stage found no clearly lower state that is counted. Since the first supercell's size can decide between close structures, one more of them, at a charge of +1, was relaxed in r²SCAN in a larger one too. No clearly lower state came of that. After all that, two more structures were supplied, since other runs of ours suggested a lower state or a further stable charge. At 0 and −1 there were two from a separate search of ours for the same defect, in r²SCAN and HSE06, whose moves of the atoms were copied from a wider supercell. Each was relaxed in r²SCAN in the first supercell and, if it was sound there, in the larger one, which decides. At −1 it gave the only state that the defect holds by itself in r²SCAN. At 0 it came to no usable end in r²SCAN. No such find was supplied at other charges, whose changes in the larger supercell stay as they were.", "Much of the conduction-band bottom lies on La, whose 4f levels r²SCAN misplaces, so the defect's levels are less sure than usual.", "At a charge of −1 the larger supercell changed the energy by far more than is usual, so the two cells may have relaxed to different structures, and the energies and levels there are less sure.", "Only the nearest neighbours are listed, so longer bonds may be left out.", "Every value leaves out spin–orbit coupling, which in r²SCAN hardly changes the host's gap.", "The host was relaxed with its symmetry kept. On a coarser k-mesh that both codes took, VASP's gap with the supercell's PAW files differs from our DFT code's in HSE06 by +0.005 eV (+0.1%), and in DD-RSH-CAM by +0.012 eV (+0.2%).", "DD-RSH-CAM's share of exact exchange comes from the electronic permittivity in r²SCAN, and wasn't made self-consistent. Fitted to the screening in the random-phase approximation on r²SCAN's bands, its inverse range is 1.53 Å⁻¹.", "The search can still miss a lower structure. In 91 settled defects of a random sample, twelve further random starting structures at each charge that they held lowered the least energy at some Fermi level by over 0.1 eV in 11, in r²SCAN's first supercell. The median of those falls was 0.4 eV (17% of the gap), and the largest 1.9 eV. Counting unstable charges too, 27 of 424 states fell by over 0.1 eV. This record's values include no such further random structures.", "To scale any error here, 0.1 eV is 1.9% of this crystal's gap in HSE06. The tests and other runs of ours that the methods' notes cite mostly used earlier builds of the programs."], "on r²SCAN": ["Aligned by the mean electrostatic potential, HSE06's valence-band top lies 0.78 eV below r²SCAN's, and its conduction-band bottom 0.14 eV above r²SCAN's, whose gap is 4.39 eV with the supercell's settings. Unless it is said below, a deep level stays put while those edges move, so its depth changes by that edge's shift.", "With r²SCAN, VASP also relaxed the states that are stable or nearly so in a larger supercell, of 200 atoms whose images lie 14.2 Å apart, and corrected them likewise. That changed their energies by −0.01 eV at +1 and −0.57 eV at −1. The results include those changes, while the structures are the first cell's. Any other charge takes the change of the nearest one that was repeated. Counting from the valence-band top, the first cell alone gave (+1/0) shallow, about 0.014 eV from the conduction-band bottom by a hydrogen-like model. A still larger cell might move (+1/−1) by up to as much again, either way.", "The level (+1/−1) takes more than one electron at once, but there the charge 0 lies 0.03 eV higher by a hydrogen-like estimate, so near that a negative U isn't shown.", "At a charge of +1, it has 6 O at 2.00 Å, where Al had 6 O at 1.90 Å. At a charge of −1, it has 6 O at 2.11 to 2.20 Å, where Al had 6 O at 1.90 Å, and lies 0.3 Å off the site, and 2 O atoms have moved 0.6 to 0.8 Å off their sites.", "O₂ is taken as no richer than at 1000 K and 1 bar, and all else is at 0 K. With the Fermi level less than 1.85 eV above the valence-band top its energy is below zero, so it would form until it had pushed the Fermi level back.", "The level (+1/−1) lies so near the conduction-band bottom that the charge −1 may not be stable. HSE06 often makes so wide a gap too narrow, by a few tenths of an eV or, in the widest, by over 2 eV, so levels may lie further from one edge or both than is given, and one just inside the true gap may be missed. The edges' error also passes into the formation energies of charged states, and of those with a shallow or localised carrier.", "The chemical potentials rest on energies at 0 K in r²SCAN, by our DFT code, of the elements, the host and any competing phases, each relaxed within its symmetry and searched for lower magnetic states in small cells. Those phases were picked from lists of known and predicted crystals by earlier calculations and learned potentials' estimates, so one may have been missed. Unmeasured cells that seem to be only the host with a little of the guest weren't counted."], "on HSE06": ["Our DFT code then relaxed the perfect cell and four of the defect's structures in HSE06, on the same lattice. The perfect cell's atoms moved by up to 0.03 Å, which gained 0.03 eV, and the defect's structures were given the same moves beforehand. The valence-band top and the gap of 5.48 eV are HSE06's by our DFT code for the crystal's own cell, whose atoms were relaxed likewise, but on a k-mesh and with its symmetry kept. That widened the gap by 0.16 eV.", "At each structure's end our DFT code searched for a lower electronic state, with the net spin free. The atoms were held in that search, so it can miss a state that is lower only once they have moved. For the states that count it found none more than 0.03 eV lower.", "Last, this hybrid relaxed the defect straight from each supplied structure. At 0 and −1 that gave the state that counts, whose gain on relaxing is from there.", "With r²SCAN, VASP also relaxed the states that are stable or nearly so in a larger supercell, of 200 atoms whose images lie 14.2 Å apart, and corrected them likewise. That changed their energies by −0.01 eV at +1 and −0.57 eV at −1. HSE06 wasn't run in that cell, and its energies at those charges are given the same changes. A still larger cell might move a level by up to as much again, either way. Any other charge takes the change of the nearest one that was repeated. But the hybrid's state takes −0.29 eV at 0 instead, which is r²SCAN's change for another of its structures or spins.", "As the Fermi level rises through the gap, the defect's charge goes from +1 to −1. (+1/−1) lies 5.28 eV above the valence-band top and 0.20 eV below the conduction-band bottom. It takes more than one electron at once (negative U), and there the charge 0 lies 0.18 eV higher by a hydrogen-like estimate.", "Counting from the valence-band top, the study from r²SCAN's energies, in HSE06's gap of 5.32 eV on r²SCAN's structure, has (+1/−1) at 5.27 eV.", "At a charge of +1, it has 6 O at 2.00 Å, where Al had 6 O at 1.91 Å. At a charge of −1, it has 6 O at 2.11 to 2.20 Å, where Al had 6 O at 1.91 Å, and lies 0.3 Å off the site, and 2 O atoms have moved 0.6 to 0.8 Å off their sites.", "The defect's own relaxation in HSE06 gained 0.01 eV at +1, 0.35 eV at 0 and 1.37 eV at −1.", "HSE06 often makes so wide a gap too narrow, by a few tenths of an eV or, in the widest, by over 2 eV, so levels may lie further from one edge or both than is given, and one just inside the true gap may be missed."], "on DD-RSH-CAM": ["Our DFT code then relaxed the perfect cell and four of the defect's structures in DD-RSH-CAM, on the same lattice. The perfect cell's atoms moved by up to 0.02 Å, which gained 0.02 eV, and the defect's structures were given the same moves beforehand. The valence-band top and the gap of 6.42 eV are DD-RSH-CAM's by our DFT code for the crystal's own cell, whose atoms were relaxed likewise, but on a k-mesh and with its symmetry kept. That widened the gap by 0.10 eV. DD-RSH-CAM's share of exact exchange falls from 100% at short range to 23% at long range, which is the inverse of the crystal's electronic permittivity, and is half way between at 0.3 Å.", "At each structure's end our DFT code searched for a lower electronic state, with the net spin free. The atoms were held in that search, so it can miss a state that is lower only once they have moved. For the states that count it found none more than 0.03 eV lower.", "Last, this hybrid relaxed the defect straight from each supplied structure. At 0 and −1 that gave the state that counts, whose gain on relaxing is from there.", "With r²SCAN, VASP also relaxed the states that are stable or nearly so in a larger supercell, of 200 atoms whose images lie 14.2 Å apart, and corrected them likewise. That changed their energies by −0.01 eV at +1 and −0.57 eV at −1. DD-RSH-CAM wasn't run in that cell, and its energies at those charges are given the same changes. A still larger cell might move a level by up to as much again, either way. Any other charge takes the change of the nearest one that was repeated. But the hybrid's state takes −0.29 eV at 0 instead, which is r²SCAN's change for another of its structures or spins.", "As the Fermi level rises through the gap, the defect's charge goes from +1 to −1. (+1/−1) lies 6.09 eV above the valence-band top and 0.33 eV below the conduction-band bottom. It takes more than one electron at once (negative U), and there the charge 0 lies 0.32 eV higher by a hydrogen-like estimate.", "Counting from the valence-band top, the study from r²SCAN's energies, in HSE06's gap of 5.3 eV, has (+1/−1) at 5.27 eV. That puts (+1/−1) 0.04 eV below HSE06's conduction-band bottom.", "At a charge of +1, it has 6 O at 2.00 Å, where Al had 6 O at 1.90 Å. At a charge of −1, it has 6 O at 2.11 to 2.20 Å, where Al had 6 O at 1.90 Å, and lies 0.3 Å off the site, and 2 O atoms have moved 0.6 to 0.8 Å off their sites.", "The defect's own relaxation in DD-RSH-CAM gained 0.02 eV at +1, 0.35 eV at 0 and 1.40 eV at −1.", "In our tests on oxides of Zn, Cd or main-group metals, DD-RSH-CAM's gap was usually wider than the measured one, in nine of them by 0.7 eV on average. So this gap may be too wide, and levels may lie nearer one edge or both than is given."]}, "run_times": ["HSE06 single point, with a search for lower states, in our DFT code (80 atoms): 240 s on 8 vCPUs (AMD EPYC).", "HSE06 relaxation, with a search for lower states, in our DFT code, 5 runs (80 atoms): 300 to 1,685 s each on 8 vCPUs (AMD EPYC, Intel Xeon).", "HSE06 band edges of the host in our DFT code (10 atoms): 9 s on 16 vCPUs (AMD EPYC).", "HSE06 relaxation of the host's own cell in our DFT code (10 atoms): 35 s on 8 vCPUs (Intel Xeon).", "HSE06 band edges of the host in our DFT code (10 atoms): 36 s on 8 vCPUs (Intel Xeon).", "DD-RSH-CAM single point, with a search for lower states, in our DFT code (80 atoms): 349 s on 8 vCPUs (AMD EPYC).", "DD-RSH-CAM relaxation, with a search for lower states, in our DFT code, 5 runs (80 atoms): 354 to 4,160 s each on 8 vCPUs (AMD EPYC, Intel Xeon).", "DD-RSH-CAM band edges of the host in our DFT code (10 atoms): 19 s on 16 vCPUs (AMD EPYC).", "DD-RSH-CAM relaxation of the host's own cell in our DFT code (10 atoms): 54 s on 8 vCPUs (Intel Xeon).", "DD-RSH-CAM band edges of the host in our DFT code (10 atoms): 38 s on 8 vCPUs (AMD EPYC).", "HSE06 single point of a reference in our DFT code, 2 runs (1 to 2 atoms): 11 to 22 s each on 8 vCPUs (AMD EPYC).", "r²SCAN single point, with a search for lower states, in our DFT code, 3 runs (80 atoms): 42 to 127 s each on 8 vCPUs (AMD EPYC, Intel Xeon).", "r²SCAN single point of a reference in our DFT code, 2 runs (1 to 2 atoms): 3 s each on 8 vCPUs (AMD EPYC)."]}